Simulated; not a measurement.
{"material": "amorphous Sb₁₈Ge₁₇Te₆₅", "nominal_atomic_percent": {"Ge": 17.0, "Sb": 18.0, "Te": 65.0}, "how_its_cells_were_made": "A learned potential (a NEP) cooled 6 melts of about 100 atoms (starting temperature 1200 K) at 0.7 to 6.3 K/ps, under 0.3 GPa, and another, PET-MAD, annealed them. VASP, in r²SCAN+rVV10 without spin, then relaxed each glass's atoms and volume at 0 K. The melts were cooled under a load, which was chosen to bring six trial glasses near their measured densities. So fast a quench leaves more disorder than a real glass has, and the composition may really crystallise or unmix.", "cell": "Number 5 of 6. One cell's values scatter about the glass's.", "atoms_in_the_cell": {"Ge": 17, "Sb": 18, "Te": 65}, "structure": {"method": "A learned potential's quench, last relaxed in r²SCAN+rVV10 by our DFT code.", "cubic_cell_side_angstrom": 15.086, "positions_angstrom": {"Ge": [[1.03, 7.4, 12.13], [5.17, 0.7, 3.48], [8.76, 6.6, 7.65], [4.19, 6.69, 14.62], [6.54, 4.38, 12.5], [14.18, 13.61, 3.63], [7.94, 3.34, 6.66], [3.88, 12.45, 14.19], [9.37, 8.89, 0.79], [7.35, 9.08, 12.61], [0.29, 3.67, 5.4], [13.31, 2.26, 2.71], [0.69, 8.65, 0.96], [9.2, 2.41, 13.21], [6.56, 14.96, 14.09], [12.2, 12.24, 7.33], [12.63, 13.94, 10.65]], "Sb": [[3.67, 2.94, 6.26], [0.2, 9.81, 6.25], [12.13, 4.34, 7.45], [3.74, 9.96, 13.18], [7.04, 12.26, 9.68], [5.6, 6.29, 6.97], [7.14, 6.4, 2.8], [11.55, 10.51, 3.72], [3.33, 7.56, 3.76], [2.45, 11.78, 3.26], [12.98, 1.29, 13.61], [9.76, 0.63, 8.4], [2.67, 2.64, 10.33], [12.85, 5.82, 2.76], [0.87, 11.3, 10.26], [7.22, 13.47, 5.66], [12.55, 5.21, 13.64], [10.68, 11.29, 12.41]], "Te": [[8.77, 10.93, 4.34], [12.57, 0.03, 8.27], [7.27, 2.11, 11.38], [5.71, 0.55, 6.96], [14.56, 11.17, 2.82], [5.82, 11.52, 7.22], [6.8, 6.39, 10.84], [14.05, 5.94, 6.22], [5.13, 13.05, 3.47], [0.71, 8.83, 8.93], [0.49, 7.5, 3.42], [9.16, 0.41, 0.04], [2.85, 5.9, 6.19], [5.41, 1.59, 0.83], [4.92, 8.55, 8.62], [8.32, 4.57, 14.41], [13.5, 7.08, 11.73], [11.14, 6.62, 9.03], [4.91, 3.57, 8.91], [4.08, 11.39, 10.63], [12.39, 11.61, 14.71], [9.31, 4.64, 9.81], [2.87, 0.97, 14.38], [13.99, 3.17, 9.44], [9.59, 5.21, 5.52], [9.23, 13.0, 7.9], [10.17, 7.55, 2.86], [9.18, 9.46, 6.74], [9.9, 8.33, 13.38], [12.91, 11.32, 10.27], [8.07, 1.75, 2.21], [14.77, 3.45, 13.9], [0.16, 4.04, 2.62], [13.18, 1.98, 5.29], [4.04, 4.33, 13.17], [6.32, 12.55, 0.42], [13.65, 15.06, 1.5], [4.0, 7.03, 10.79], [10.31, 14.16, 11.78], [14.68, 14.83, 11.96], [1.07, 4.89, 9.77], [3.89, 13.93, 12.04], [11.96, 9.37, 6.57], [13.12, 7.32, 0.39], [6.04, 3.67, 4.71], [2.93, 10.2, 5.63], [0.89, 10.17, 12.96], [11.34, 3.58, 1.64], [4.38, 5.45, 1.96], [1.27, 14.33, 5.07], [2.02, 13.69, 0.47], [10.13, 11.48, 1.2], [8.5, 9.91, 10.24], [7.73, 11.91, 13.13], [6.8, 8.68, 1.03], [9.35, 1.21, 5.68], [6.27, 8.12, 4.89], [14.96, 12.43, 7.23], [3.58, 14.18, 8.09], [11.75, 13.29, 4.68], [2.5, 1.34, 3.6], [1.58, 1.04, 8.19], [1.47, 6.42, 14.65], [11.42, 2.75, 11.7], [3.37, 9.7, 1.4]]}}, "density": {"method": "The volume that VASP's r²SCAN+rVV10 gave after the learned potential's quench.", "known_error": "It was about 4% under the measured density in 32 chalcogenide glasses and films.", "g_per_cm3": 5.67}, "thermal_conductivity": {"method": "Calculated by the harmonic theory of Allen and Feldman, in r²SCAN+rVV10 without spin, by our plane-wave PAW DFT code. That relaxed the cell's atoms again at its volume, to 0.003 eV/Å, and found its force constants by perturbation theory, at 300 eV and Γ. They were interpolated to 4×4×4 wavevectors, with the long-ranged forces of the Born charges. A mode's diffusivity sums its couplings to the others by the heat flux, and we gave that sum's delta function a Gaussian's standard deviation of 0.27 meV, which is four spacings of the lower half of the modes. The modes have Bose–Einstein statistics, and the structure is frozen at every temperature. Anharmonicity, the long free paths of sound waves, any electrons' heat and a film's interfaces are left out.", "known_error": "It usually reads low, and it failed its check on changes. For about 35 chalcogenide glasses and films at room temperature, it gave a median of about 0.75 of the measured value, and 0.6 to 1.15 for eight in ten. Most bulk selenides read about 0.7, as did Ge₂Sb₂Te₅, the best-measured film, while one laboratory's films and two Te-rich glasses mostly read high. It followed the changes among bulk Ge–Ga–Se glasses, but among like tellurides it did worse than assuming none. Other temperatures are unchecked, and many such glasses soften or crystallise below 600 K.", "cautions": ["Some of these results are doubtful; see the notes after them."], "at_300_k_w_per_m_k": 0.176, "along_x_y_and_z_at_300_k_w_per_m_k": [0.208, 0.148, 0.172], "by_temperature_w_per_m_k": {"100 K": 0.166, "150 K": 0.172, "200 K": 0.175, "250 K": 0.176, "300 K": 0.176, "400 K": 0.177, "500 K": 0.177, "600 K": 0.177}, "notes_on_the_results": {"cautions": ["In this cell, some interpolated modes away from Γ are imaginary, and are left out.", "In this cell, halving or doubling the Gaussian changes the value at 300 K by 15%.", "In this cell, halving or doubling the Gaussian changes the value at 100 K by 16%."]}}, "dielectric_response": {"method": "Perturbation theory in r²SCAN+rVV10 by our DFT code, on one shifted k-point, with the ions' part from the harmonic modes at Γ. One soft mode can dominate that part in a cell.", "known_error": "These weren't checked against measurements, and defect levels in a quenched cell's gap can inflate them. In 99 chalcogenide cells the electronic constant was a median 6% above that of a method in VASP, and the static one 9%. In this cell, the program warned that the k-points may be too few for this response.", "electronic_dielectric_constant": 19.2, "static_dielectric_constant": 62.8, "mean_born_charges_e": {"Ge": 2.2, "Sb": 3.81, "Te": -1.63}}, "notes_on_the_results": {"remarks": ["3 of the 6 melts showed Bragg peaks at first, and ended amorphous only when cooled again, faster."]}, "run_times": ["r²SCAN+rVV10 relaxation, perturbation theory with a field and Allen–Feldman sums in our DFT code (100 atoms): 2,896 s on 16 vCPUs (AMD EPYC)."]}